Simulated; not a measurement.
{"formula": "Sc2Ir2Ga", "space_group": "Immm", "property": "relaxed structure and formation energy", "method": {"name": "r²SCAN", "program": "our DFT code", "known_error": "On alloys and other crystals with few anions or none in our tests, it missed measured formation enthalpies by 0.05 eV per atom and volumes by 1.5% on average. Its competing phases and elements may have used any of our builds. Put on one zero, their energies agreed within 0.13 meV per atom in nine of ten, but about one magnetic run in fifty ended in another state."}, "notes": ["A learned potential took the relaxation's first steps, and DFT finished it. No distortion of lower symmetry was looked for, except any that an order of spins or orbitals brings, so the crystal may be unstable against one.", "The values with spin–orbit coupling rest on a further run, with no atom moved. All the others leave it out. In our tests on six compounds, our DFT code and VASP differed by 0.01 eV per atom on average in the coupling's effect on the formation energy.", "The hull is built from a list of measured and predicted phases of these elements, in the same method. Most of those were relaxed by a learned potential and then loosely by DFT, which in a few left the potential's cell as it was.", "In our tests the cohesive energies of 22 transition metals missed by 0.4 eV per atom on average, and a compound carries its elements' errors in proportion.", "The states at the Fermi level are averaged over about 0.1 eV.", "The formation energy is relative to hcp Sc (ferromagnetic in r²SCAN, unlike the real metal; the moments lower that metal by about 40 meV per Sc atom), fcc Ir and α-Ga.", "Our list of phases has no other structure of this formula, so none was compared."], "structure": {"cell": {"a": 4.065, "b": 5.63, "c": 7.728}, "sites": [["Sc", "4i", 0, 0, 0.3002], ["Ir", "4g", 0, 0.2651, 0], ["Ga", "2b", 0, 0.5, 0.5]], "relaxed_in": "r²SCAN", "before_relaxation": {"source": "a calculated one from the Alexandria database", "space_group": "Immm", "cell": {"a": 4.114, "b": 5.656, "c": 7.742}, "sites": [["Sc", "4i", 0, 0, 0.3002], ["Ir", "4g", 0, 0.2656, 0], ["Ga", "2b", 0, 0.5, 0.5]]}}, "values": {"formation_energy_eV_per_atom": -0.964, "energy_above_hull_meV_per_atom": 52, "cohesive_energy_eV_per_atom": 5.99, "band_gap_eV": 0.0, "states_at_fermi_level_per_eV_per_atom": 0.44, "unenhanced_sommerfeld_coefficient_mJ_per_K2_per_mol_of_atoms": 1.04, "density_g_per_cm3": 10.22, "volume_Å3_per_atom": 17.69, "magnetic_order": "none", "formation_energy_with_spin_orbit_eV_per_atom": -0.954, "band_gap_with_spin_orbit_eV": 0.0, "states_at_fermi_level_with_spin_orbit_per_eV_per_atom": 0.43, "dimensions_of_bonding": 3, "is_polar": false, "nearest_neighbours_Å": {"Ir–Ga": 2.52, "Sc–Ir": 2.76}, "neighbours": {"Sc": "6 Ir (2 at 2.76 and 4 at 2.87 Å), 4 Ga (2 at 3.08 and 2 at 3.21 Å) and 5 Sc (1 at 3.09 and 4 at 3.56 Å)", "Ir": "2 Ga at 2.52 Å, 2 Ir at 2.65 and 2.98 Å and 6 Sc (2 at 2.76 and 4 at 2.87 Å)", "Ga": "4 Ir at 2.52 Å and 8 Sc (4 at 3.08 and 4 at 3.21 Å) [distorted icosahedron]"}, "lowest_mixture_of_other_formulas": [{"formula": "ScIr", "space_group": "Pm-3m", "share_of_atoms": 0.45, "formation_energy_eV_per_atom": -1.122, "structure_is_from": "the Materials Project"}, {"formula": "Sc6Ir5Ga7", "space_group": "P6_3/mcm", "share_of_atoms": 0.45, "formation_energy_eV_per_atom": -0.943, "structure_is_from": "OQMD"}, {"formula": "ScIr2Ga", "space_group": "Fm-3m", "share_of_atoms": 0.1, "formation_energy_eV_per_atom": -0.872, "structure_is_from": "the Materials Project"}], "energy_above_that_mixture_meV_per_atom": 52}, "notes_on_the_results": {"notes": ["No lower state came from starting with parallel or opposed spins."]}, "run_times": {"relaxation_and_ground_state": ["The learned potential PET-MAD, first guess at the structure, which DFT may not use (5 atoms): 16 s on 4 vCPUs (AMD EPYC).", "Our DFT code, r²SCAN single point, 10 runs: from 8 s (5 atoms, 96 k-points, spin-polarised) to 23 s (10 atoms, 250 k-points, spin-polarised, light settings) on 4 vCPUs (AMD EPYC), summing to 2.4 min.", "Our DFT code, r²SCAN single point, 2 runs (10 atoms, 250 k-points, spin-polarised, light settings): 9 to 10 s each on 16 vCPUs (AMD EPYC).", "Our DFT code, r²SCAN relaxation (5 atoms, 576 k-points, 6 steps): 21 s on 4 vCPUs (AMD EPYC).", "Our DFT code, r²SCAN single point with band energies (5 atoms, 576 k-points, bands at 356 k-points): 18 s on 4 vCPUs (AMD EPYC).", "Our DFT code, r²SCAN single point with density of states (5 atoms, 7×7×7 k-mesh, 14×14×14 k-mesh for the density of states): 18 s on 4 vCPUs (AMD EPYC).", "Our DFT code, r²SCAN+SOC single point with density of states (5 atoms, 7×7×7 k-mesh, 14×14×14 k-mesh for the density of states): 18 s on 16 vCPUs (AMD EPYC).", "Together these used 24 vCPU-minutes."]}}